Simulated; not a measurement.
{"material": "amorphous Si₅₄Al₃₃Ca₁₃ oxide", "nominal_atomic_percent": {"Al": 12.2, "Ca": 4.81, "O": 63.03, "Si": 19.96}, "how_its_cells_were_made": "The learned potential PET-MAD-S 1.6 cooled 6 melts of about 99 atoms (starting temperature 3800 to 4100 K) at 85 to 90 K/ps, with its pressure corrected to DFT's, to 45% of their starting temperature, and then to 300 K in a few ps. VASP, in r²SCAN+rVV10 without spin, then relaxed each glass's atoms and volume at 0 K. Springs kept the hot anions from pairing. So fast a quench leaves more disorder than a real glass has, and the composition may really crystallise or unmix.", "cell": "Number 1 of 6. One cell's values scatter about the glass's.", "atoms_in_the_cell": {"Al": 12, "Ca": 5, "O": 63, "Si": 20}, "structure": {"method": "A learned potential's quench, last relaxed in r²SCAN+rVV10 by our DFT code.", "cubic_cell_side_angstrom": 11.213, "positions_angstrom": {"Al": [[7.91, 6.9, 5.56], [3.72, 3.82, 6.4], [9.53, 4.73, 6.42], [1.9, 8.75, 0.34], [7.26, 4.72, 10.52], [10.31, 0.54, 0.0], [4.48, 5.47, 0.62], [4.11, 1.54, 4.67], [8.06, 9.85, 0.82], [4.4, 4.99, 9.13], [0.03, 6.98, 5.59], [8.15, 2.64, 4.5]], "Ca": [[6.6, 2.94, 7.16], [5.96, 8.23, 9.5], [4.36, 9.87, 6.28], [9.97, 3.72, 1.82], [3.66, 5.22, 3.67]], "O": [[3.33, 3.79, 1.06], [6.9, 9.26, 1.92], [0.02, 8.65, 5.17], [5.05, 7.91, 6.14], [10.36, 10.63, 3.71], [0.81, 0.38, 0.28], [6.73, 5.78, 6.23], [0.85, 4.84, 0.54], [11.12, 3.79, 6.15], [0.98, 4.39, 8.43], [7.99, 3.72, 9.3], [0.39, 0.05, 5.87], [10.24, 2.53, 8.31], [7.2, 10.51, 10.67], [9.0, 8.46, 0.37], [9.58, 6.18, 5.42], [9.26, 11.17, 1.41], [7.24, 3.57, 3.38], [1.43, 1.9, 7.41], [0.77, 7.6, 0.86], [9.3, 10.28, 6.12], [4.41, 9.69, 8.64], [5.5, 4.71, 10.49], [9.7, 10.81, 9.91], [8.43, 3.56, 5.93], [7.58, 6.75, 1.88], [3.29, 6.36, 1.74], [2.08, 9.16, 9.93], [5.63, 2.43, 1.47], [3.24, 1.2, 0.99], [6.73, 10.14, 5.89], [9.79, 5.27, 8.04], [7.49, 7.84, 4.19], [8.13, 8.0, 6.87], [5.17, 7.7, 2.88], [9.73, 2.2, 10.88], [3.23, 9.02, 1.39], [7.27, 1.43, 5.42], [0.24, 3.68, 3.46], [5.08, 6.36, 8.28], [7.74, 6.41, 10.47], [5.43, 4.92, 2.05], [4.17, 5.44, 5.9], [9.86, 5.99, 0.82], [7.7, 4.0, 0.86], [7.66, 9.99, 8.26], [5.18, 0.18, 4.33], [2.19, 10.49, 7.59], [0.57, 6.8, 7.24], [9.29, 1.88, 3.33], [1.77, 2.67, 10.56], [2.93, 0.62, 5.58], [2.33, 3.67, 5.31], [0.12, 6.48, 9.83], [4.85, 2.66, 5.75], [8.0, 1.28, 8.93], [3.05, 5.22, 10.31], [1.04, 5.85, 4.7], [2.9, 0.43, 9.78], [7.76, 11.0, 3.53], [3.69, 2.49, 3.27], [4.23, 3.69, 8.06], [4.96, 7.26, 0.22]], "Si": [[0.9, 4.23, 4.78], [6.73, 0.08, 4.74], [8.52, 6.96, 0.57], [6.8, 7.9, 2.76], [6.53, 3.74, 1.97], [5.26, 6.43, 6.61], [0.05, 5.81, 8.37], [8.16, 10.95, 9.45], [4.02, 2.4, 1.72], [0.13, 6.3, 0.21], [9.03, 2.49, 9.41], [2.95, 10.19, 9.03], [0.38, 3.1, 7.64], [4.17, 7.73, 1.59], [10.65, 10.12, 5.23], [9.2, 0.3, 3.04], [2.17, 4.12, 11.13], [2.16, 1.13, 11.0], [1.72, 0.5, 6.62], [8.0, 9.56, 6.74]]}}, "density": {"method": "The volume that VASP's r²SCAN+rVV10 gave after the learned potential's quench.", "known_error": "It was 4% from the measured density (root mean square) in 45 oxide glasses and dense films.", "g_per_cm3": 2.47}, "thermal_conductivity": {"method": "Calculated by the harmonic theory of Allen and Feldman, in r²SCAN+rVV10 without spin, by our plane-wave PAW DFT code. That relaxed the cell's atoms again at its volume, to 0.003 eV/Å, and found its force constants by perturbation theory, at 500 eV and Γ. They were interpolated to 4×4×4 wavevectors, with the long-ranged forces of the Born charges. A mode's diffusivity sums its couplings to the others by the heat flux, and we gave that sum's delta function a Gaussian's standard deviation of 1.4 meV, which is four spacings of the lower half of the modes. The modes have Bose–Einstein statistics, and the structure is frozen at every temperature. Anharmonicity, the long free paths of sound waves, any electrons' heat and a film's interfaces are left out.", "known_error": "It usually reads low, and it failed its check on films. For about 55 bulk oxide glasses at room temperature, it gave a median 0.8 of the measured value, and 0.65 to 1.1 for eight in ten. About a quarter of those were measured as diffusivities, which we multiplied by our own heat capacities. For 19 oxide and nitride films the median was 0.8 too, but that range was 0.5 to 1.6, and it predicted the changes between one laboratory's films no better than assuming none. In–Zn and In–Ga–Zn oxides read 0.45 to 0.75, and no oxide of Hf or Zr could be checked. Other temperatures are nearly unchecked, and the cold values can be much lower still, as Si₃N₄'s was at 100 K.", "at_300_k_w_per_m_k": 0.882, "along_x_y_and_z_at_300_k_w_per_m_k": [0.857, 0.882, 0.908], "by_temperature_w_per_m_k": {"100 K": 0.452, "150 K": 0.619, "200 K": 0.735, "250 K": 0.819, "300 K": 0.882, "400 K": 0.968, "500 K": 1.02, "600 K": 1.06}}, "dielectric_response": {"method": "Perturbation theory in r²SCAN+rVV10 by our DFT code, on a shifted 2×2×2 mesh, with the ions' part from the harmonic modes at Γ. One soft mode can dominate that part in a cell.", "known_error": "These weren't themselves checked against measurements. In 356 oxide cells both constants were a median 2% above those of a method in VASP, whose static constant erred by about 25% against measured oxides. That one was 1.6 to 1.8 times too high for five of nine films with much La or Zr, and only 0.4 to 0.6 of the four highest measured constants, those of Nb₂O₅, SrTa₂O₆, LaLuO₃ and a bismuth borate.", "electronic_dielectric_constant": 2.36, "static_dielectric_constant": 6.24, "mean_born_charges_e": {"Al": 2.58, "Ca": 2.39, "O": -1.66, "Si": 3.09}}, "run_times": ["r²SCAN+rVV10 relaxation, perturbation theory with a field and Allen–Feldman sums in our DFT code (100 atoms): 474 s on 16 vCPUs (AMD EPYC)."]}